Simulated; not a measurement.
{"formula": "Na3Ag3MnCl8", "space_group": "R-3m", "property": "magnetic ordering temperature, exchange couplings and magnons", "method": {"name": "r²SCAN+U (U = 1.7 eV on Mn) fit to collinear orders' energies, with a classical Monte Carlo", "program": "The DFT code and UppASD 6.0.2", "known_error": "On oxides and fluorides with a U it was mostly too low, and came within a quarter of the measured ordering temperature for 7 of 9 in our first test but only 1 of 11 in a second, where it gave 0.1 to 2 times the measured one, and it was far too high for a ferromagnetic iodide."}, "notes": ["These values belong to the calculated collinear order, which may well not be the real one, and another order would have others.", "The couplings are from the energies of collinear orders, with the relaxed crystal held. 6 runs were made, in cells of up to 30 atoms. The k-meshes have 15 to 18 points.", "The Curie–Weiss temperature is much rougher than an ordering temperature, and can have the wrong sign where couplings compete.", "A coupling's neighbours are the number of such pairs that an atom of its first site has, on average.", "With the same couplings, quantum spins S would have mean-field and Curie–Weiss temperatures (S + 1)/S times as large as these classical ones.", "With a U the couplings and magnons may still be too strong. Classical spins order too low, which can hide that in the temperature.", "The remaining notes are on the crystal's structure and ground state.", "In our tests on five chlorides and bromides, the gap in r²SCAN with a U was up to 1.5 eV too narrow.", "r²SCAN+U can choose the wrong magnetic order, or give one to a crystal that really has none."], "caution": "Some of these results are doubtful; see the notes after them.", "structure": {"cell": {"a": 7.855, "c": 19.307}, "sites": [["Na", "9d", 0.5, 0, 0.5], ["Ag", "9e", 0.5, 0, 0], ["Mn", "3a", 0, 0, 0], ["Cl", "6c", 0, 0, 0.2506], ["Cl", "18h", 0.1542, 0.8458, 0.0766]], "relaxed_in": "r²SCAN+U (U = 1.7 eV on Mn)", "starting_structure": "a calculated one from the Alexandria database"}, "values": {"neel_temperature_K": 0.23, "mean_field_temperature_K": 0.64, "curie_weiss_temperature_K": -1.9, "model_keeps_the_order": true, "magnon_bandwidth_meV": 0.13, "fastest_magnon_speed_km_per_s": 0.11, "mean_spins_with_what_they_induce_μB": {"Mn": 5.0}, "chief_couplings": [{"pair": "Mn–Mn", "distance_Å": 7.86, "neighbours": 6, "spins": "67% opposed", "J_meV": -0.04}, {"pair": "Mn–Mn", "distance_Å": 7.87, "neighbours": 6, "spins": "67% opposed", "J_meV": -0.04}]}, "ground_state": {"method": "r²SCAN+U", "program": "dft", "energy_above_hull_meV_per_atom": 8, "magnetic_order": "antiferromagnetic", "kind_of_order_is_decided_in_this_method": false}, "notes_on_the_results": {"notes": ["They are fitted to E = −Σ J e·e over pairs of unit vectors, so a positive J favours parallel spins. There are 2 couplings, out to 7.9 Å, which take in those of longer bonds. The fit misses the energies by 0.00 meV per spin, where those energies span 0.33 meV per spin.", "All of one atom's couplings add up to: Mn +0.17 meV. In such a sum each counts as positive where it favours this order. In the model, parallel spins lie 0.33 meV per spin above this order, with the structure held.", "Cooled in UppASD, the model ends in a spiral or canted state, under 0.01 meV per spin below this order. That gain is only 0.3% of the cooled state's energy. In that state the Mn–Mn pairs at 7.86 Å that are parallel in this order have a mean cosine of +0.81, and the Mn–Mn pairs at 7.86 Å that are opposed in this order have a mean cosine of −0.95. That is so near to this order that it counts as the same.", "In one direction its order has next to no stiffness, since its layers or chains are hardly coupled or since couplings cancel, and a lone layer or chain of such spins never quite orders. So the Monte Carlo's figure is only an estimate: the temperature at which the order spreads across the finite sample that was simulated, or across one of its layers. Whether and where the real crystal orders would depend on its anisotropy and on quantum fluctuations, which are left out. Couplings that oppose this order cancel 50% of those that favour it. The Monte Carlo's figure is sensitive to errors in that share.", "The magnons are from linear spin-wave theory without anisotropy. The long waves' speed in the slowest direction couldn't be settled.", "The remaining notes are on the crystal's structure and ground state.", "The magnetic order is undecided, since the lowest states are too close to rank with confidence. The spins lie 7.9 Å or more apart and hardly couple, so they would be paramagnetic at all but the lowest temperatures."]}, "run_times": {"this_property": ["r²SCAN+U single point, 4 runs (30 atoms, spin-polarised): from 15 s (15 k-points) to 22 s (18 k-points) on 16 vCPUs (Intel Xeon), summing to 75 s.", "r²SCAN+U single point, 2 runs (30 atoms, 16 k-points, spin-polarised): 34 to 42 s each on 4 vCPUs (Intel Xeon).", "UppASD, classical Heisenberg Monte Carlo temperature scan with the model's ground state and spin waves (2 spins and 12 couplings per cell, supercells of some thousands of spins): 20 s on 16 vCPUs (AMD EPYC).", "Together these used 30 vCPU-minutes."]}}